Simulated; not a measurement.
{"formula": "Mn2P2O7", "space_group": "P2_1/c", "property": "electric field gradients and quadrupole couplings", "method": {"name": "r²SCAN+U (U = 1.7 eV on Mn)", "program": "dft", "known_error": "In our tests on 74 crystals, none a known magnet or with a U, 83 quadrupole couplings lay typically 10% from the measured ones, but small ones can be far off, and in four salts with nearly degenerate d orbitals Fe's Mössbauer splittings were mostly 1.6 to 3 times too large."}, "notes": ["The gradients are for atoms at rest. Vzz is the tensor's principal value of largest size. A coupling is the size of eQVzz/h, for the isotope's tabulated quadrupole moment Q (Stone, IAEA, INDC(NDS)-0833, 2021). A site's number counts its element's sites in the structure's order.", "The gradients are those of the magnetic state, whose order, uneven filling of the orbitals or slight distortion can give a site a gradient or an asymmetry that the structure's symmetry forbids. Where it makes a site's atoms differ, the largest is given. An NQR line leaves out the hyperfine field of that order, which would split it.", "The remaining notes are on the crystal's structure and ground state.", "In our tests on oxides of divalent Mn or Ni, the gap in r²SCAN with a U was mostly too narrow, by up to 1.8 eV.", "r²SCAN+U can choose the wrong magnetic order, or give one to a crystal that really has none."], "values": {"sites": {"Mn": {"Vzz_1e21_V_per_m2": 3.89, "asymmetry": 0.45, "Vzz_axis": "at 84° to its shortest bond (to O)", "isotope": "55Mn", "quadrupole_coupling_size_MHz": 31.0, "highest_NQR_line_MHz": 8.97}, "P": {"Vzz_1e21_V_per_m2": 6.41, "asymmetry": 0.14}, "O1": {"Vzz_1e21_V_per_m2": 15.8, "asymmetry": 0.06, "isotope": "17O", "quadrupole_coupling_size_MHz": 9.75, "highest_NQR_line_MHz": 2.92}, "O2": {"Vzz_1e21_V_per_m2": 9.35, "asymmetry": 0.45, "isotope": "17O", "quadrupole_coupling_size_MHz": 5.79, "highest_NQR_line_MHz": 1.67}, "O3": {"Vzz_1e21_V_per_m2": 9.19, "asymmetry": 0.5, "isotope": "17O", "quadrupole_coupling_size_MHz": 5.69, "highest_NQR_line_MHz": 1.63}, "O4": {"Vzz_1e21_V_per_m2": 9.36, "asymmetry": 0.57, "isotope": "17O", "quadrupole_coupling_size_MHz": 5.8, "highest_NQR_line_MHz": 1.65}}}, "structure": {"cell": {"a": 4.547, "b": 10.328, "c": 5.407, "beta": 97.12}, "sites": [["Mn", "4e", 0.3975, 0.1534, 0.5899], ["P", "4e", 0.1418, 0.6103, 0.35], ["O", "2a", 0, 0, 0], ["O", "4e", 0.1133, 0.1977, 0.2533], ["O", "4e", 0.2878, 0.5442, 0.1438], ["O", "4e", 0.3703, 0.6781, 0.5357]], "relaxed_in": "r²SCAN+U (U = 1.7 eV on Mn)", "starting_structure": "a calculated one from the Alexandria database"}, "ground_state": {"method": "r²SCAN+U", "program": "dft", "energy_above_hull_meV_per_atom": 0, "magnetic_order": "antiferromagnetic"}, "notes_on_the_results": {"notes": ["By Löwdin's projections, Mn's d orbitals hold 5.19 electrons, and dxy + dx²−y² − (dxz + dyz)/2 − dz² is +0.02, with z along the axis of Vzz. These counts move charge from anions to cations, so they compare only between sites with like neighbours, and to about 0.03 electron. A positive imbalance makes Vzz more positive, but uneven p orbitals, which aren't counted, often outweigh it."]}, "run_times": {"this_property": ["r²SCAN+U single point with electric field gradients (44 atoms, 72 k-points, spin-polarised): 22 s on 16 vCPUs (AMD EPYC).", "r²SCAN+U single point (44 atoms, 72 k-points, spin-polarised): 70 s on 16 vCPUs (AMD EPYC).", "Together these used 25 vCPU-minutes."]}}